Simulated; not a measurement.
{"formula": "Be2(BO3)(OH)", "space_group": "Pbca", "property": "the electronic and static permittivities, Born charges and optical vibrations at Γ", "method": {"name": "the dielectric response, starting from the crystal as relaxed in HSEsol", "program": "our DFT code", "run_in": "HSEsol", "as_run": ["Our DFT code calculated the response to a field and the vibrations at Γ by perturbation theory in HSEsol, for the relaxed crystal. The force constants come from a coarser k-mesh than usual, and are corrected by the change that r²SCAN shows between the two."], "by_quantity": ["birefringence: HSEsol, of the electrons alone, at long wavelengths; in size", "refractive index: HSEsol, of the electrons alone, at long wavelengths"], "in_general": "Perturbation theory gives the electronic permittivity and, except in most magnets, the Born charges. Where it can't take the ground state's functional, another stands in. Harmonic vibrations give the ions' part. Against measurements, r²SCAN's electronic permittivity was typically 5% off (HSE06's 2%), at worst 31% high or 66% low, and the top frequency 3%. Across 120 crystals, r²SCAN's static permittivity was typically 4% off below 20, and 21% above. Our DFT code gives the electrons' response and force constants. A repeat uses VASP. Our own scripts take slopes where runs give only forces or Berry phases, impose symmetry and sum rules, find the modes, and apply Gonze and Lee's formulas."}, "notes": ["Our DFT code calculated the response to a field and the vibrations at Γ by perturbation theory in HSEsol, for the relaxed crystal. The force constants come from a coarser k-mesh than usual, and are corrected by the change that r²SCAN shows between the two."], "structure": {"cell": {"a": 4.397, "b": 9.726, "c": 12.044}, "sites": [["Be", "8c", 0.2222, 0.2368, 0.0685], ["Be", "8c", 0.2395, 0.0016, 0.189], ["H", "8c", 0.0362, 0.1845, 0.7246], ["B", "8c", 0.2261, 0.1061, 0.3932], ["O", "8c", 0.0834, 0.6004, 0.1027], ["O", "8c", 0.1178, 0.6876, 0.4656], ["O", "8c", 0.1191, 0.5368, 0.3125], ["O", "8c", 0.2056, 0.1617, 0.6757]], "relaxed_in": "HSEsol", "starting_structure": "a calculated one from the Materials Project"}, "values": {"electronic_permittivity": 2.52, "static_permittivity": 4.6, "refractive_index": 1.588, "birefringence": 0.074, "lowest_optical_vibration_at_Γ_in_cm⁻¹": 91, "highest_vibration_at_Γ_without_the_longitudinal_shift_in_cm⁻¹": 3601, "highest_vibration_at_Γ_with_the_longitudinal_shift_in_cm⁻¹": 3602}, "notes_on_the_results": {"notes": ["Electronic permittivity ε∞, with the ions held: 2.64 along a, 2.41 along b and 2.51 along c, with a mean of 2.52. Well below the gap and above the vibrations, the mean gives a refractive index of 1.588, and the birefringence is 0.074.", "Born charges in e, as means over directions, with their range over an element's sites: Be +1.84 to +1.85, H +0.55, B +2.10, O −1.63 to −1.46.", "Static permittivity, with the ions free and the cell held: 4.88 along a, 4.33 along b and 4.61 along c, with a mean of 4.61. Of the 2.09 that the ions add to the mean, 0.42 comes from the vibration at 785 cm⁻¹ (kinetic energy 76% Be and 18% O), 0.27 from that at 756 cm⁻¹ (63% Be and 34% O) and 0.20 from that at 767 cm⁻¹ (58% Be and 36% O). The polar vibrations' mean frequency, weighted by what each adds and taken over inverse squares, is 720 cm⁻¹. That leaves out those under 285 cm⁻¹, which together add only 0.07.", "Optical vibrations at Γ, without the longitudinal shift, run from 91 to 3601 cm⁻¹, and number 189. The lowest one's kinetic energy is 72% O, 15% Be and 12% B, and the highest one's 94% H. With the field that a long polar wave brings, the highest frequency in any direction is 3602 cm⁻¹."]}, "run_times": {"this_calculation": ["Our DFT code, HSEsol DFPT Γ-point phonons with their ground state (64 atoms, 8 k-points): 80 min on 32 vCPUs (Intel Xeon).", "Our DFT code, r²SCAN DFPT Γ-point phonons with their ground state, 2 runs (64 atoms): 98 s (8 k-points) and 2.3 min (20 k-points) on 16 vCPUs.", "Our DFT code, HSEsol single point (64 atoms, 6 k-points): 50 s on 16 vCPUs (AMD EPYC).", "Our DFT code, HSEsol DFPT permittivity and Born charges with their ground state (64 atoms, 6 k-points): 5.0 min on 16 vCPUs (AMD EPYC).", "Together these used 45 vCPU-hours."]}}